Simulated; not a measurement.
{"formula": "Ni6CuAl5", "space_group": "Immm", "property": "plasma frequency and Fermi velocity", "method": {"name": "r²SCAN", "program": "The DFT code and BoltzTraP2 26.3.1", "known_error": "In our tests on 28 metals, its plasma frequencies missed the measured ones by 13% in the median and were mostly too high, most of all in the magnets Fe and FeSn, at 1.7 and 2.6 times the measured."}, "notes": ["BoltzTraP2 interpolated the bands from 1734 irreducible k-points. The sums over the Fermi surface are at 300 K, without spin–orbit coupling. The plasma frequency is Drude's, unscreened. All electrons are taken to have one mean free path λ, which isn't calculated. Correlations that make electrons heavier are left out."], "values": {"plasma_frequency_eV": 5.9, "rms_fermi_velocity_1e5_m_per_s": 5.76, "resistivity_times_mean_free_path_1e-16_ohm_m2": 8.48, "lowest_plasma_frequency_eV": 5.52, "highest_plasma_frequency_eV": 6.19, "resistivity_times_mean_free_path_along_best_axis_1e-16_ohm_m2": 8.02, "resistivity_times_mean_free_path_along_worst_axis_1e-16_ohm_m2": 9.35}, "structure": {"cell": {"a": 4.003, "b": 5.773, "c": 12.025}, "sites": [["Ni", "4g", 0, 0.2574, 0], ["Ni", "8l", 0, 0.2466, 0.3314], ["Cu", "2b", 0, 0.5, 0.5], ["Al", "2c", 0.5, 0.5, 0], ["Al", "4i", 0, 0, 0.162], ["Al", "4j", 0.5, 0, 0.3322]], "relaxed_in": "r²SCAN", "starting_structure": "a calculated one from the Alexandria database"}, "ground_state": {"method": "r²SCAN", "program": "dft", "energy_above_hull_meV_per_atom": 7, "magnetic_order": "none"}, "notes_on_the_results": {"notes": ["The plasma frequency is 6.19 eV along b, 5.97 along a and 5.52 along c, with a root mean square of 5.90. On their own k-mesh, these sums have 0.47 states per eV and atom at the Fermi level.", "The resistivity times λ is 8.02 × 10⁻¹⁶ Ω m² along b, 8.17 along a and 9.35 along c, with a harmonic mean of 8.48."]}, "run_times": {"this_property": ["r²SCAN single point with band energies, 8 runs (12 atoms, 320 k-points): from 11 s (bands at 98 k-points) to 22 s (bands at 867 k-points) on 16 vCPUs (AMD EPYC), summing to 2.2 min.", "BoltzTraP2, band interpolation and Boltzmann transport, 4 runs (12 atoms): from 10 s (8 bands, 249 irreducible k-points) to 20 s (7 bands, 1,734 irreducible k-points) on 4 vCPUs (AMD EPYC), summing to 53 s.", "Together these used 40 vCPU-minutes."]}}